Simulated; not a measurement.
{"formula": "YCrNpO6", "space_group": "P-31c", "property": "orbital make-up of the electronic states", "method": {"name": "r²SCAN+U (U = 1 eV on Cr and 1 eV on Np), with Löwdin's projections of the states", "program": "dft", "known_error": "We haven't tested it with a U on an f shell, and without a U another choice of orbitals often changes a share by 10 to 60% of itself, and typically moves a centre by 0.1 eV, or by 0.3 for an early metal's d and 0.7 for a metal's p."}, "notes": ["The DFT code projects the states on free atoms' orbitals, made orthogonal by Löwdin's method, and our own script averages over energy, so counts and shares are approximate.", "A shell's centre is the mean energy of the middle 80% of its filled states, over all its element's atoms, and its marks are the means around their 10% and 90% points. Its count includes its share of the bonds, so a formally empty shell has one too.", "What a shell has below the lowest energy that is counted, as in the 2s bands of N, O and F, is left out, so its count can be short.", "Energies are from the valence-band top, and states are counted down to −12 eV. A shell may have gaps between its marks, so its centre is a mean and needn't be a level. Weight in a distant band can pull a mark far out, and the centre too.", "The U lowers the filled states of the shell that it acts on and raises the empty ones, so these figures depend on its size.", "In reality the 5f states of Np are much changed by spin–orbit coupling and by correlation, which are left out, so their figures are only a rough guide.", "The shares of the highest filled and the lowest empty state are means over any states that are degenerate with them. Those within 0.3 eV can differ, since a flatter band nearby can outweigh that state.", "The rest of the states lies in shells that aren't named, such as most elements' outer s, or in no orbital, as between the atoms. Most metals' empty p shells aren't projected on, so their neighbours' counts and shares take in part of that weight.", "The d shells of Y and Np are wide enough to take in part of the neighbours' states, so their weight in the filled states can be too high.", "The remaining notes are on the crystal's structure and ground state.", "The ground state's moments on neptunium are the spins alone, without the orbital moments that spin–orbit coupling brings. The real moments on neptunium, and their order, may be quite different, or they may vanish.", "In our tests on oxides, the gap in r²SCAN with a U missed measured ones by 0.5 eV on average, and was about as often too wide as too narrow.", "With spin–orbit coupling a gap in r²SCAN+U is usually too narrow, so it needn't be nearer the real one than the gap without.", "r²SCAN+U can choose the wrong magnetic order, or give one to a crystal that really has none."], "caution": "The crystal's structure or ground state is in some doubt; see the notes after the results.", "structure": {"cell": {"a": 5.282, "c": 9.726}, "sites": [["Y", "2b", 0, 0, 0], ["Cr", "2c", "1/3", "2/3", 0.25], ["Np", "2d", "2/3", "1/3", 0.25], ["O", "12i", 0.0118, 0.3579, 0.1383]], "relaxed_in": "r²SCAN+U (U = 1 eV on Cr and 1 eV on Np)", "starting_structure": "a calculated one from the Alexandria database"}, "values": {"filled_shells": {"Y 4d": {"electrons_per_atom": 1.0, "centre_eV": -3.64, "lower_mark_eV": -5.0, "upper_mark_eV": -1.5}, "Cr 3d": {"electrons_per_atom": 4.1, "centre_eV": -2.3, "lower_mark_eV": -4.7, "upper_mark_eV": -0.3}, "Np 6d": {"electrons_per_atom": 1.6, "centre_eV": -4.36, "lower_mark_eV": -5.3, "upper_mark_eV": -2.4}, "Np 5f": {"electrons_per_atom": 3.5, "centre_eV": -2.17, "lower_mark_eV": -4.0, "upper_mark_eV": -0.9}, "O 2p": {"electrons_per_atom": 4.7, "centre_eV": -3.15, "lower_mark_eV": -4.8, "upper_mark_eV": -1.4}}, "shares_within_0.3_eV_of_the_valence_band_top_percent": {"Cr 3d": 50, "O 2p": 41, "Np 5f": 4, "Y 4d": 1, "Np 6d": 1, "the rest": 3}, "shares_within_0.3_eV_of_the_conduction_band_bottom_percent": {"Np 5f": 85, "O 2p": 10, "Cr 3d": 3, "Y 4d": 1, "the rest": 1}, "shares_of_the_highest_filled_state_percent": {"O 2p": 48, "Cr 3d": 44, "Np 5f": 4, "Np 6d": 1, "the rest": 4}, "shares_of_the_lowest_empty_state_percent": {"Np 5f": 85, "O 2p": 6, "Cr 3d": 5, "Y 4d": 2, "the rest": 1}, "other_spins_edge_below_the_valence_band_top_eV": 0.96, "other_spins_edge_above_the_conduction_band_bottom_eV": 0.24, "top_and_bottom_have_opposite_spins": false}, "ground_state": {"method": "r²SCAN+U", "program": "dft", "energy_above_hull_meV_per_atom": 35, "magnetic_order": "ferromagnetic", "kind_of_order_is_decided_in_this_method": false}, "notes_on_the_results": {"notes": ["The remaining notes are on the crystal's structure and ground state.", "The magnetic order is undecided, since the lowest states are too close to rank with confidence.", "The gap depends on the order: in r²SCAN+U and on the same k-points, another state, with opposed spins and no net moment, has a gap that is 0.12 eV wider.", "The electrons with a U may settle in several states, and this is the lowest that a search found in this cell."]}, "run_times": {"this_property": ["r²SCAN+U single point with density of states (18 atoms, 108 k-points, 864-point k-mesh for the density of states, spin-polarised): 61 s on 16 vCPUs (Intel Xeon)."]}}